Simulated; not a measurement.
{"formula": "U3Np2P2", "space_group": "C2/m", "property": "electric field gradients and quadrupole couplings", "method": {"name": "r²SCAN", "program": "dft", "known_error": "In our tests on 74 crystals, none a known magnet or with a U, 83 quadrupole couplings lay typically 10% from the measured ones, but small ones can be far off, and in four salts with nearly degenerate d orbitals Fe's Mössbauer splittings were mostly 1.6 to 3 times too large."}, "notes": ["The gradients are for atoms at rest. Vzz is the tensor's principal value of largest size. A site's number counts its element's sites in the structure's order.", "Spin–orbit coupling is left out, which can move the gradients at and beside U and Np. In our tests it moved some heavy elements' by next to nothing, and Bi's in Bi₂Se₃ by over half.", "The gradients are those of the magnetic state, whose order, uneven filling of the orbitals or slight distortion can give a site a gradient or an asymmetry that the structure's symmetry forbids. Where it makes a site's atoms differ, the largest is given.", "The remaining notes are on the crystal's structure and ground state.", "A partly filled 5f shell has several states in r²SCAN, and a calculation can end in one that is up to 0.1 eV per atom above the lowest, with another gap and another ranking of the magnetic orders. In our tests, r²SCAN's volumes for metals with moments on uranium, plutonium or americium ran from 6% too small to 15% too large.", "The ground state's moments on uranium and neptunium are the spins alone, without the orbital moments that spin–orbit coupling brings. The real moments on uranium and neptunium, and their order, may be quite different, and in many such metals they vanish.", "DFT can miss strong correlation in the 5f bands of uranium and neptunium, so the real states at the Fermi level may be quite different.", "r²SCAN can give a metal moments that are too large, or that the real one lacks, and can choose the wrong order."], "caution": "Some of these results are doubtful; see the notes after them.", "structure": {"cell": {"a": 10.836, "b": 3.78, "c": 6.873, "beta": 101.18}, "sites": [["U", "2a", 0, 0, 0], ["U", "4i", 0.3547, 0, 0.2286], ["Np", "4i", 0.1136, 0, 0.5223], ["P", "4i", 0.3472, 0, 0.7773]], "relaxed_in": "r²SCAN", "starting_structure": "a calculated one from the Alexandria database"}, "values": {"sites": {"U1": {"Vzz_1e21_V_per_m2": null}, "U2": {"Vzz_1e21_V_per_m2": null}, "Np": {"Vzz_1e21_V_per_m2": null}, "P": {"Vzz_1e21_V_per_m2": 2.53, "asymmetry": 0.57, "Vzz_axis": "at 86° to its shortest bond (to U)"}}}, "ground_state": {"method": "r²SCAN", "program": "dft", "energy_above_hull_meV_per_atom": 212, "magnetic_order": "antiferromagnetic"}, "notes_on_the_results": {"notes": ["In 10²¹ V/m², Vzz comes out as +88.5 (asymmetry 0.34) at U1, −41.9 (asymmetry 0.40) at U2 and −20.5 (asymmetry 0.92) at Np. That isn't given as a value, since the f shell may be partly filled, and this calculation can't be relied on for which of its orbitals are filled.", "By Löwdin's projections, P's p orbital along the axis of Vzz holds 1.10 electrons, and the two across it 1.12 each on average. These counts move charge from anions to cations, so they compare only between sites with like neighbours, and to about 0.03 electron. In our tests an imbalance of under 0.2 electron followed the gradient poorly.", "Where the asymmetry is near 1, Vzz's sign and axis say little.", "The remaining notes are on the crystal's structure and ground state.", "Spin–orbit coupling takes the ground state's density of states at the Fermi level from 0.81 to 1.41 per eV per atom. So large a change may come from a sharp peak, and is then unreliable."]}, "run_times": {"this_property": ["r²SCAN single point with electric field gradients, 2 runs (14 atoms, spin-polarised): 2.3 min (375 k-points) and 4.5 min (756 k-points) on 16 vCPUs (Intel Xeon).", "r²SCAN single point (14 atoms, 432 k-points, spin-polarised): 2.6 min on 16 vCPUs (Intel Xeon).", "Together these used 2.5 vCPU-hours."]}}